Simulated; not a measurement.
{"formula": "TlInP2Se6", "space_group": "P-1", "property": "relaxed structure and ground state", "method": {"name": "vdW-DF-cx", "program": "VASP 6.6.1", "in_general": "The crystal is relaxed with density functional theory in VASP, a plane-wave PAW code, using vdW-DF-cx, a nonlocal van der Waals functional, with spin. DFT starts from a learned potential's guess (PET-MAD or PET-OMat) where that lies near the starting structure, and from the starting structure too where the guess goes far. A few collinear magnetic orders are tried wherever a moment survives, and the relaxation keeps the starting symmetry unless such an order lowers it. All this is at 0 K, for perfectly ordered crystals, without zero-point energy, spin–orbit coupling or a Hubbard U. VASP gives the energies, forces and stresses, and our own optimiser moves the atoms and the cell, with the stress corrected for the finite cutoff.", "caveats": ["Spin–orbit coupling, which is left out, may narrow this gap. In our tests on 202 insulators with thallium, pooled over methods from PBE and r²SCAN to hybrids and G₀W₀, it took 0.15 eV off the gap in the median, and up to 1.0."]}, "structure": {"cell": {"a": 6.448, "b": 7.461, "c": 12.138, "alpha": 100.14, "beta": 93.7, "gamma": 114.28}, "sites": [["Tl", "2i", 0.1834, 0.3334, 0.0395], ["In", "2i", 0.2913, 0.063, 0.5941], ["P", "2i", 0.0625, 0.65, 0.2974], ["P", "2i", 0.2011, 0.9495, 0.2456], ["Se", "2i", 0.0666, 0.2933, 0.5363], ["Se", "2i", 0.0985, 0.9815, 0.7833], ["Se", "2i", 0.2168, 0.5686, 0.8311], ["Se", "2i", 0.337, 0.9088, 0.0891], ["Se", "2i", 0.3542, 0.5687, 0.3166], ["Se", "2i", 0.4711, 0.1691, 0.3922]], "relaxed_in": "vdW-DF-cx", "starting_structure": "a measured one from the Crystallography Open Database", "before_relaxation": {"space_group": "P-1", "cell": {"a": 6.431, "b": 7.5, "c": 12.124, "alpha": 100.55, "beta": 93.74, "gamma": 113.45}, "sites": [["Tl", "2i", 0.1888, 0.3281, 0.0387], ["In", "2i", 0.2938, 0.0696, 0.5937], ["P", "2i", 0.066, 0.6531, 0.2967], ["P", "2i", 0.1999, 0.946, 0.2467], ["Se", "2i", 0.0563, 0.285, 0.5373], ["Se", "2i", 0.0946, 0.9807, 0.7765], ["Se", "2i", 0.2043, 0.5604, 0.8306], ["Se", "2i", 0.329, 0.9095, 0.0897], ["Se", "2i", 0.3573, 0.5744, 0.3171], ["Se", "2i", 0.4689, 0.1586, 0.39]]}}, "values": {"volume_Å3_per_atom": 25.89, "density_g_per_cm3": 5.48, "formation_energy_eV_per_atom": -0.251, "band_gap_eV": 1.27, "least_direct_gap_eV": 1.43, "magnetic_order": "none"}, "measured": ["Measured at 175 K: a = 6.431 Å, b = 7.500 Å, c = 12.124 Å, α = 100.55°, β = 93.74° and γ = 113.45° (McGuire et al., Chemistry of Materials, 2005; COD 4000513). The relaxed volume is 0.6% smaller. In the measured cell, the relaxed fractional coordinates put every atom within 0.09 Å of its measured place."], "notes_on_the_results": {"notes": ["Relaxed TlInP₂Se₆: space group P-1, 20 atoms in the primitive cell, 25.89 Å³ per atom, 5.48 g/cm³", "Neighbours: Tl has 9 Se at 3.21 to 3.91 Å [1 more Se at 4.42 Å]. In has 6 Se at 2.72 to 2.88 Å [InSe₆ octahedron, angles 78 to 100°]. P1 and P2 have 3 Se at 2.16 to 2.27 Å and 1 P at 2.26 Å. Se1 and Se6 have 1 P at 2.26 to 2.27 Å and 2 In at 2.76 to 2.88 Å. Se2 has 1 P at 2.22 Å, 1 In at 2.73 Å (P–Se–In 100°) and 2 Tl at 3.50 and 3.55 Å. Se3 has 1 P at 2.16 Å and 3 Tl (1 at 3.29, 1 at 3.37 and 1 at 3.80 Å). Se4 has 1 P at 2.17 Å and 3 Tl (1 at 3.21, 1 at 3.81 and 1 at 3.91 Å). Se5 has 1 P at 2.21 Å, 1 In at 2.72 Å (P–Se–In 101°) and 1 Tl at 3.39 Å. The shortest Tl–P distance is 3.82 Å and In–In 3.93 Å.", "DFT ends in this structure both from the starting structure and from a learned potential's guess.", "Formation energy: −0.251 eV per atom, from hcp Tl (space group P6_3/mmc), tetragonal In (space group I4/mmm), black P (space group Cmce; measured enthalpies usually start from red P or else from white P, which lies higher) and trigonal Se (space group P3_121).", "Magnetism: no moments survive from a start with parallel spins.", "Band gap (vdW-DF-cx): 1.27 eV, indirect, from the zone-boundary point k = (0, 0.5, 0) to a point near k = (0.02, −0.11, 0.42). The least direct gap is 1.43 eV, at a point near k = (−0.46, 0.34, 0.41). Spin–orbit coupling, which is left out, may narrow this gap. In our tests on 202 insulators with thallium, pooled over methods from PBE and r²SCAN to hybrids and G₀W₀, it took 0.15 eV off the gap in the median, and up to 1.0. Here k is in the reciprocal axes of the conventional cell."]}, "run_times": {"this_calculation": ["VASP, vdW-DF-cx single point, 2 runs (20 atoms, 12 k-points, spin-polarised, light settings): 1.8 to 30 min each on 32 vCPUs (AMD EPYC).", "The learned potential PET-OMat, finite-difference Hessian to precondition DFT's relaxation, 4 runs (20 atoms): 12 to 16 s each on 4 vCPUs (AMD EPYC), summing to 56 s.", "VASP, vdW-DF-cx relaxation, 4 runs (20 atoms): from 2.6 min (6 k-points, 5 steps) to 8.4 min (12 k-points, 8 steps) on 32 vCPUs, summing to 21 min.", "VASP, vdW-DF-cx single point with band energies (20 atoms, 18 k-points, bands at 290 k-points): 22 min on 32 vCPUs (AMD EPYC).", "Together these used 40 vCPU-hours."]}}